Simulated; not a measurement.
{"formula": "RbAu2Pb2", "space_group": "C2/m", "property": "Mössbauer parameters", "of": {"nucleus": "197Au"}, "method": {"name": "r²SCAN", "program": "dft", "known_error": "Those of linear gold(I) were 11 to 38% too small, and those of square-planar gold(III) up to 1.9 mm/s off, most of all where the measured one is near zero."}, "notes": ["Spin–orbit coupling is left out, which can move the gradients at and beside Au and Pb. In our tests it moved some heavy elements' by next to nothing, and Bi's in Bi₂Se₃ by over half.", "The line was fitted to shifts from −1.47 to +2.45 mm/s, so one outside that range may be further off."], "structure": {"cell": {"a": 12.424, "b": 4.755, "c": 5.486, "beta": 107.54}, "sites": [["Rb", "2a", 0, 0, 0], ["Au", "4i", 0.2535, 0, 0.8564], ["Pb", "4i", 0.3421, 0, 0.4243]], "relaxed_in": "r²SCAN", "starting_structure": "a calculated one from the Open Quantum Materials Database"}, "values": {"sites": {"Au": {"isomer_shift_mm_per_s": null, "quadrupole_splitting_mm_per_s": 3.2, "Vzz_1e21_V_per_m2": 29.9, "asymmetry": 0.25, "Vzz_axis": "at 87° to its shortest bond (to Au)"}}}, "ground_state": {"method": "r²SCAN", "program": "dft", "energy_above_hull_meV_per_atom": 0, "magnetic_order": "none"}, "notes_on_the_results": {"notes": ["The parameters are for atoms at rest. Velocities are for the γ ray of 77.3 keV. The splitting has the sign of eQVzz, for the ground level's tabulated quadrupole moment Q of +547 mb (Stone, IAEA, INDC(NDS)-0833, 2021).", "At Au the isomer shift comes out as +3.29 mm/s.", "By Löwdin's projections in the DFT code, Au's d orbitals hold 9.72 electrons, and dxy + dx²−y² − (dxz + dyz)/2 − dz² is −0.08, with z along the axis of Vzz. These counts move charge from anions to cations, so they compare only between sites with like neighbours, and to about 0.03 electron. A positive imbalance makes Vzz more positive, but uneven p orbitals, which aren't counted, often outweigh it.", "The isomer shift is against a source in Pt, from the density at the nucleus by a straight line that is fitted to the measured shifts of 12 sites. It misses those by nearly a fifth of their range, so the shift isn't given as a value."]}, "run_times": {"this_property": ["r²SCAN single point with electric field gradients (5 atoms, 2,808 k-points): 2.6 min on 4 vCPUs (Intel Xeon).", "r²SCAN single point with electric field gradients on a coarser k-mesh as a check (5 atoms, 1,296 k-points): 26 s on 4 vCPUs (Intel Xeon).", "r²SCAN single point (5 atoms, 588 k-points): 11 s on 4 vCPUs (AMD EPYC).", "Together these used 13 vCPU-minutes."]}}